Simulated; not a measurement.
{"material": "amorphous SiO₂/largely crystalline HfO₂ with an oxide layer of 75% B and 25% La", "family": "dipole layers between amorphous silica and largely crystalline hafnia", "design": {"dopant": "B", "codopant": "La", "share": 25}, "added_cations_1e14_per_cm2": {"B": 5.44, "La": 1.81}, "method": "Learned potentials made this structure. NEP89 quenched the two films, and PET-MAD relaxed them, and then, with every mass set to 25 u, melted the middle of the stack at 5000 K, held it at 3200 K for 4.5 ps, cooled it to 1400 K in 9 ps and then to 100 K, and relaxed it. r²SCAN at 500 eV (PAW, Γ point, dipole correction) then relaxed it for up to 12 steps, towards 0.12 eV/Å. Atoms tagged 0 stayed where the potentials put them, and those tagged 2 moved as one body. The undoped stacks' and crystalline oxides' values were calculated beforehand in the DFT code, with the same PAW files. A threshold shift is the vacuum step of a blank, which is the same stack with a layer of HfO₂, less this stack's.", "check_against_measurements": "This method missed its check: for six elements, differences between mean shifts were 0.32 V off, where 0.25 was allowed and predicting no change gives 0.44. That supports a large change's direction, and not its size. The other quantities are unchecked.", "limits": "There is no silicon channel, gate metal or fixed charge, and the layer was put at the interface by hand. The potentials have no explicit long-range electrostatics. PET-MAD's energies favour large dipoles more than r²SCAN's do, so it probably exaggerates differences between layers. The slab's free faces can set its gap. The melt's height is fixed by an assumed volume for each oxide, which the added thickness mostly repeats.", "note": "This is one small glass. Its step scatters from glass to glass by 0.6 to 1.2 V, depending on the layer, so only the mean of many is a prediction. A state's shares are as the DFT code divides it among the atoms, and another division would give other shares.", "zero_of_the_shifts": "The blank only adds HfO₂ to HfO₂, which should shift nothing, yet its vacuum step lies 0.26 ± 0.05 V from that of the stack with no layer, for an unknown cause. So the zero of these shifts is unsure by about that much, and those from the blank were mostly more negative than the measured ones.", "threshold_shift_of_all_cells_V": {"mean": -0.348, "standard_error": 0.078, "cells": 126, "mean_from_the_stack_with_no_layer": -0.085}, "r2SCAN": {"vacuum_step_hafnia_less_silica_eV": -0.934, "slab_gap_eV": 4.378, "highest_filled_state_shares": {"O": 0.94, "Si": 0.01, "Hf": 0.03, "B": 0.02, "La": 0.0}, "lowest_empty_state_shares": {"O": 0.39, "Si": 0.0, "Hf": 0.57, "B": 0.01, "La": 0.02}, "threshold_shift_V": -1.069, "largest_force_left_eV_per_angstrom": 0.091, "dopants": {"B": {"effective_coordination_number": 3.29, "oxygen_bond_angstrom": 1.415, "share_of_its_oxygens_on_Si": 0.11, "share_of_its_oxygens_on_Hf": 0.79}, "La": {"effective_coordination_number": 4.99, "oxygen_bond_angstrom": 2.424, "share_of_its_oxygens_on_Si": 0.11, "share_of_its_oxygens_on_Hf": 0.67}}, "Si_O_Si_bridges": 46, "oxygens_on_one_Si": 4, "O_O_bonds": 0}, "structure_from_the_learned_potentials": {"cell_angstrom": [10.5, 10.5, 30.0], "elements": "O O Si O Si Si Si O O O O Si O O O O O O O Si O Si O Si O Si Si O O Si O Si O O O O O Si O O Si O Si Si O O Si O O O O Si Si O O O Si O Si O O O O O O O O Si O Si Si O Hf O O Hf O Hf O O Hf O Hf O O O O O Hf Hf O O Hf O O O O Hf O O Hf O O O O O O O Hf Hf O O O O Hf O Hf O Hf Hf O O Hf Hf Hf O O Hf O O Hf O Hf O O O O Hf O Hf O O O O B O B O O La B O B O B O O O O La B O O O", "tags": "01110001101101101001010101101101101111000100010111111011000110001001110122111111122221211221121121211211112212212122222112221121222221112211212111111111111111111111", "positions_angstrom": [[1.367, 3.552, 9.465], [2.384, 7.973, 13.541], [6.774, 5.02, 10.052], [0.694, 0.505, 16.081], [2.68, 0.043, 7.67], [1.785, 3.06, 7.969], [7.221, 2.867, 6.354], [4.157, 9.945, 13.032], [9.033, 10.095, 11.351], [1.906, 1.447, 7.902], [7.114, 8.247, 11.589], [3.739, 8.443, 12.707], [5.672, 4.278, 9.057], [0.153, 0.796, 19.422], [4.945, 7.386, 13.051], [3.459, 10.0, 9.016], [5.241, 1.716, 13.611], [0.466, 3.497, 7.044], [2.461, 7.602, 8.996], [1.032, 1.396, 12.635], [6.526, 1.433, 5.953], [0.704, 7.986, 13.51], [8.234, 2.994, 7.706], [7.475, 9.736, 11.058], [9.153, 5.465, 6.976], [6.268, 6.996, 12.15], [5.398, 2.984, 14.587], [6.089, 9.77, 7.187], [6.518, 0.174, 11.974], [5.59, 0.176, 13.338], [8.081, 5.749, 9.295], [0.038, 9.517, 11.243], [2.407, 1.882, 13.357], [5.876, 3.805, 6.567], [10.345, 1.234, 13.675], [0.154, 8.098, 12.008], [5.862, 6.126, 10.842], [1.344, 3.818, 11.026], [10.291, 7.312, 8.289], [7.688, 7.738, 7.764], [4.943, 3.433, 7.878], [10.223, 6.39, 18.346], [8.811, 6.591, 8.097], [9.366, 3.856, 6.824], [3.839, 0.305, 6.522], [3.587, 8.327, 11.122], [5.399, 0.698, 6.919], [2.818, 3.886, 11.753], [9.203, 4.418, 13.366], [7.239, 6.113, 13.081], [0.061, 9.149, 14.4], [0.176, 5.068, 13.215], [7.632, 4.54, 12.93], [5.242, 8.067, 8.977], [7.376, 4.141, 11.338], [0.534, 5.116, 11.608], [3.756, 8.474, 9.548], [8.5, 3.417, 5.434], [6.584, 8.789, 8.354], [4.048, 3.913, 14.206], [0.278, 6.502, 13.998], [1.533, 9.385, 7.374], [3.312, 3.668, 7.667], [7.314, 9.8, 9.403], [6.161, 9.959, 14.652], [0.505, 9.265, 9.766], [5.182, 1.82, 8.109], [10.204, 0.199, 14.897], [6.728, 3.755, 14.031], [2.744, 3.471, 13.345], [1.046, 8.33, 8.552], [1.182, 10.474, 11.891], [8.447, 9.609, 23.031], [4.949, 0.544, 24.558], [6.625, 0.72, 19.373], [5.832, 9.259, 16.48], [3.921, 8.554, 16.204], [5.201, 4.9, 18.97], [8.473, 9.36, 20.714], [4.999, 9.087, 20.989], [10.287, 2.659, 20.493], [10.194, 5.477, 22.75], [1.442, 4.358, 23.035], [3.197, 0.221, 22.747], [3.195, 5.468, 22.74], [10.193, 8.752, 18.471], [10.197, 0.226, 22.739], [3.362, 8.699, 19.011], [1.349, 5.136, 19.053], [6.697, 6.944, 24.132], [1.445, 0.543, 24.56], [1.452, 4.14, 20.891], [4.723, 10.366, 19.401], [1.442, 2.985, 24.509], [4.646, 0.565, 17.366], [1.364, 6.869, 20.384], [4.942, 2.986, 24.513], [8.526, 5.146, 19.255], [3.194, 2.942, 22.553], [1.228, 7.642, 16.966], [6.531, 2.402, 20.489], [8.444, 5.796, 24.566], [5.058, 5.672, 16.992], [1.461, 1.55, 21.154], [5.313, 6.534, 20.364], [1.205, 9.6, 20.834], [10.195, 8.2, 22.552], [6.696, 8.198, 22.548], [6.712, 7.981, 20.328], [10.196, 6.947, 24.137], [4.946, 5.795, 24.554], [8.499, 6.859, 20.376], [10.197, 2.95, 22.552], [8.662, 4.221, 20.995], [3.197, 6.941, 24.128], [3.196, 8.194, 22.544], [10.198, 1.693, 24.133], [6.698, 0.225, 22.741], [6.697, 1.691, 24.137], [3.169, 2.541, 20.432], [6.966, 3.832, 19.112], [8.447, 0.543, 24.559], [1.446, 9.608, 23.03], [3.196, 1.691, 24.137], [10.22, 8.064, 20.444], [4.858, 3.926, 20.831], [8.446, 8.238, 24.505], [3.403, 7.447, 20.44], [4.945, 8.236, 24.502], [8.448, 2.985, 24.507], [4.946, 4.353, 23.034], [6.697, 5.473, 22.743], [8.446, 4.36, 23.037], [6.019, 8.814, 18.657], [0.556, 2.523, 11.594], [3.29, 5.74, 19.147], [1.448, 8.237, 24.503], [4.947, 9.607, 23.031], [4.763, 1.347, 20.858], [8.613, 0.262, 19.05], [1.448, 5.796, 24.561], [8.504, 1.71, 20.528], [6.691, 2.946, 22.556], [1.428, 4.271, 13.939], [6.22, 6.445, 17.072], [3.081, 2.359, 16.722], [0.182, 7.612, 17.817], [6.531, 7.402, 16.206], [2.056, 3.138, 18.746], [2.235, 10.017, 17.241], [2.397, 3.322, 17.406], [4.628, 2.835, 18.498], [4.484, 2.118, 17.177], [2.03, 4.595, 17.008], [1.355, 0.431, 20.217], [8.781, 1.502, 17.455], [6.937, 6.175, 18.247], [5.42, 2.614, 16.152], [7.693, 9.998, 17.21], [3.064, 6.488, 15.865], [8.351, 0.553, 16.597], [8.658, 0.417, 15.277], [2.681, 0.618, 19.456], [10.1, 3.949, 18.903]]}, "structure_after_r2SCAN": {"cell_angstrom": [10.5, 10.5, 30.0], "elements": "O O Si O Si Si Si O O O O Si O O O O O O O Si O Si O Si O Si Si O O Si O Si O O O O O Si O O Si O Si Si O O Si O O O O Si Si O O O Si O Si O O O O O O O O Si O Si Si O Hf O O Hf O Hf O O Hf O Hf O O O O O Hf Hf O O Hf O O O O Hf O O Hf O O O O O O O Hf Hf O O O O Hf O Hf O Hf Hf O O Hf Hf Hf O O Hf O O Hf O Hf O O O O Hf O Hf O O O O B O B O O La B O B O B O O O O La B O O O", "tags": "01110001101101101001010101101101101111000100010111111011000110001001110122111111122221211221121121211211112212212122222112221121222221112211212111111111111111111111", "positions_angstrom": [[1.367, 3.552, 9.465], [2.478, 7.869, 13.527], [6.798, 4.99, 10.048], [0.922, 0.441, 16.054], [2.68, 0.043, 7.67], [1.785, 3.06, 7.969], [7.221, 2.867, 6.354], [4.234, 9.87, 13.112], [9.083, 10.048, 11.367], [1.906, 1.447, 7.902], [7.186, 8.19, 11.541], [3.819, 8.385, 12.713], [5.672, 4.278, 9.057], [0.453, 0.604, 19.37], [5.033, 7.335, 13.036], [3.459, 10.0, 9.016], [5.331, 1.643, 13.594], [0.466, 3.497, 7.044], [2.461, 7.602, 8.996], [1.15, 1.35, 12.618], [6.526, 1.433, 5.953], [0.801, 7.916, 13.511], [8.234, 2.994, 7.706], [7.53, 9.694, 11.047], [9.153, 5.465, 6.976], [6.352, 6.948, 12.133], [5.524, 2.904, 14.562], [6.089, 9.77, 7.187], [6.548, 0.106, 11.948], [5.683, 0.102, 13.348], [8.081, 5.749, 9.295], [0.096, 9.489, 11.264], [2.528, 1.834, 13.33], [5.876, 3.805, 6.567], [10.487, 1.18, 13.673], [0.247, 8.067, 12.011], [5.888, 6.081, 10.848], [1.427, 3.794, 11.03], [10.291, 7.312, 8.289], [7.688, 7.738, 7.764], [4.943, 3.433, 7.878], [10.558, 6.236, 18.311], [8.811, 6.591, 8.097], [9.366, 3.856, 6.824], [3.839, 0.305, 6.522], [3.638, 8.339, 11.126], [5.399, 0.698, 6.919], [2.911, 3.855, 11.741], [9.291, 4.356, 13.33], [7.339, 6.064, 13.043], [0.21, 9.096, 14.404], [0.263, 5.015, 13.215], [7.723, 4.49, 12.891], [5.242, 8.067, 8.977], [7.436, 4.098, 11.3], [0.626, 5.09, 11.612], [3.756, 8.474, 9.548], [8.5, 3.417, 5.434], [6.584, 8.789, 8.354], [4.157, 3.842, 14.209], [0.331, 6.446, 13.987], [1.533, 9.385, 7.374], [3.312, 3.668, 7.667], [7.314, 9.8, 9.403], [6.345, 9.884, 14.616], [0.505, 9.265, 9.766], [5.182, 1.82, 8.109], [10.393, 0.149, 14.902], [6.824, 3.697, 13.983], [2.85, 3.423, 13.334], [1.046, 8.33, 8.552], [1.276, 10.437, 11.858], [8.751, 9.389, 22.979], [5.253, 0.324, 24.507], [6.918, 0.507, 19.36], [6.106, 9.097, 16.434], [4.194, 8.415, 16.146], [5.495, 4.708, 18.909], [8.772, 9.149, 20.675], [5.29, 8.877, 20.931], [10.59, 2.462, 20.437], [10.498, 5.256, 22.698], [1.746, 4.137, 22.983], [3.501, 0.001, 22.695], [3.499, 5.248, 22.689], [10.491, 8.593, 18.432], [10.501, 0.006, 22.687], [3.648, 8.499, 18.952], [1.65, 4.949, 19.022], [7.001, 6.724, 24.08], [1.749, 0.323, 24.508], [1.752, 3.936, 20.845], [5.008, 10.174, 19.357], [1.746, 2.765, 24.458], [4.941, 0.393, 17.325], [1.674, 6.67, 20.358], [5.246, 2.766, 24.462], [8.818, 4.94, 19.195], [3.498, 2.722, 22.501], [1.499, 7.519, 16.878], [6.828, 2.198, 20.448], [8.748, 5.576, 24.514], [5.339, 5.503, 16.928], [1.759, 1.339, 21.117], [5.631, 6.329, 20.295], [1.492, 9.4, 20.783], [10.499, 7.979, 22.501], [7.0, 7.978, 22.497], [7.01, 7.789, 20.283], [10.5, 6.726, 24.086], [5.25, 5.575, 24.503], [8.791, 6.658, 20.302], [10.501, 2.73, 22.5], [8.97, 4.021, 20.935], [3.501, 6.721, 24.076], [3.5, 7.974, 22.492], [10.502, 1.473, 24.081], [7.002, 0.005, 22.69], [7.001, 1.471, 24.085], [3.461, 2.339, 20.394], [7.251, 3.641, 19.084], [8.751, 0.323, 24.507], [1.75, 9.388, 22.979], [3.5, 1.471, 24.086], [10.526, 7.84, 20.394], [5.144, 3.722, 20.769], [8.75, 8.018, 24.453], [3.713, 7.253, 20.379], [5.249, 8.016, 24.451], [8.752, 2.765, 24.455], [5.25, 4.133, 22.982], [7.001, 5.252, 22.691], [8.75, 4.14, 22.985], [6.303, 8.613, 18.602], [0.665, 2.486, 11.594], [3.588, 5.562, 19.083], [1.752, 8.017, 24.452], [5.251, 9.387, 22.979], [5.053, 1.144, 20.815], [8.91, 0.051, 19.033], [1.752, 5.575, 24.509], [8.805, 1.51, 20.487], [6.995, 2.726, 22.504], [1.53, 4.224, 13.922], [6.507, 6.27, 16.998], [3.325, 2.132, 16.698], [0.484, 7.462, 17.768], [6.798, 7.245, 16.135], [2.335, 2.942, 18.715], [2.497, 9.91, 17.172], [2.659, 3.118, 17.374], [4.901, 2.644, 18.45], [4.742, 1.938, 17.146], [2.319, 4.394, 16.971], [1.646, 0.23, 20.177], [9.004, 1.377, 17.49], [7.246, 5.964, 18.143], [5.633, 2.493, 16.108], [7.965, 9.844, 17.18], [3.351, 6.343, 15.863], [8.574, 0.452, 16.61], [8.851, 0.378, 15.281], [2.967, 0.413, 19.401], [10.401, 3.772, 18.853]]}, "run_times": ["melt and quench of 2 cells with the learned potential PET-MAD, 64 runs (164 atoms): 2,804 to 8,060 s each on 4 vCPUs (AMD EPYC, Intel Xeon).", "r²SCAN relaxation, 128 runs (164 atoms): 140 to 1,223 s each on 16 vCPUs (AMD EPYC, Intel Xeon).", "HSE06 single point, 4 runs (164 atoms): 433 to 554 s each on 16 vCPUs (AMD EPYC)."]}